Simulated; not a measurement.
{"property": "capture of carriers at a defect's level", "host": "Hf₀.₅Zr₀.₅O₂ in hafnia's polar orthorhombic form, with Hf and Zr in alternate (001) planes", "formula": "HfZrO4", "space_group": "Pc", "defect": "Rh on a site of Hf", "symbol": "Rh_Hf", "level": "(-4/-5)", "method": "Every value is calculated by DFT, and not measured, in our plane-wave PAW DFT code. Each is under its method's name: the screened hybrid HSE06; DD-r²SCAN, which is r²SCAN with a share of 1/ε∞ = 0.205 of unscreened exact exchange; the middle-range hybrid HISS; or plain r²SCAN, whose gap is too narrow. The cell has 144 sites, on r²SCAN's lattice, with one mean-value k-point and smooth cutoffs centred on 510 eV (HSE06 and HISS) and 540 eV (DD-r²SCAN and r²SCAN). Each charge's start came from a search of many sites, shapes and spins in r²SCAN and HSE06. HSE06 relaxed those starts. To find two states that a downhill path joins, one charge's structure is then given the other charge and relaxed. Each method relaxed both states at those spins, and followed each along the line through the minima, with closed shells kept unpolarised. Lower electronic states were searched for at both minima's structures, and not at the other points. The points take a looser SCF tolerance than the default, which moved a test's energy by under 0.2 meV. Where the carrier leaves its orbital on the defect, the difference of the two curves is extended as a straight line. Levels have Kumagai and Oba's correction (Phys. Rev. B 89, 195205), and count from that method's own band edges. The ions beyond the cell are added, as a second vibration that a point charge displaces, to the relaxation energies, Huang–Rhys factors, light, barriers and cross-sections. Cross-sections follow Alkauskas, Yan and Van de Walle (Phys. Rev. B 90, 075202), on each method's anharmonic curves. All take HSE06's electron–phonon coupling with the bands within 26 meV of the edge, uncorrected for the cell's charge, and a point charge's Sommerfeld factor at HSE06's harmonic mean mass. That analysis is by our own code. There is no spin–orbit coupling, dispersion term, vibrational entropy or narrowing of the gap by vibrations.", "lab_check": {"result": "This kind missed most of the marks that were set before it was compared with measurements. Only its levels passed. The figures are HSE06's, mostly for Si, Ge and GaN, and no gate oxide or silicon nitride was checked.", "levels": "Passed in HSE06 and DD-r²SCAN, and missed in the other two. 55 of 57 were found, and missed by 0.13 eV on average (10% of the gap), and by up to 0.67. DD-r²SCAN's missed by 0.13, HISS's by 0.18 and r²SCAN's by 0.28. Differences within a host missed by 0.14 eV, which is 90% of their mean size, though those over 0.2 eV had the right sign in 93% of pairs. The only three in oxides (Ga₂O₃ and ZnO) were all about 0.4 eV too shallow (34 to 71% of their depth). HSE06's gaps of GaN and AlN are 8% too narrow, and the other hybrids' 5 to 16% too wide. Oxides' gaps may be further off.", "relaxation_energies": "Missed. 20 were too large by 0.17 eV on average (53% of the measured mean), as an offset and not a factor, and the other hybrids' were larger still. In GaN about 0.07 eV of that comes from how the measured ones are defined. Changes within a host were good to 28%, and those over 0.1 eV had the right sign in 96% of pairs. Ten phonon energies were 37% too low, largely as they leave out the ions beyond the cell.", "light": "Missed. All 16 energies were too low, by 0.45 eV on average (17%; DD-r²SCAN's missed by 12% and HISS's by 11%) and by up to 1.3 in ZnO, though changes over 0.2 eV within a host all had the right sign. Ten widths in GaN were within 11% on average, but their order was unreliable.", "cross_sections": "Missed badly. 30 of 44 got a value. The 16 that release under three times their relaxation energy were off by a median factor of 10, and by up to 10⁵. The other 14 were off by a median factor of about 6,000, and by up to 10¹⁰ or more, nearly all too low, as were all 7 at attractive centres.", "barriers": "Missed. The cross-sections' own had a value for only 11, which missed by 0.02 eV on average, or as much as their size. Of the 16 classical barriers on the curves, 8 were under 0.1 eV, and the rest were 0.12 to 2.3 eV. So a high barrier or a small cross-section here doesn't show that the real capture is slow."}, "known_error": "A random sample, of 69 levels of 25 defects, was repeated in HSE06 in a cell about twice as large, at one k-point. In gaps over 2 eV the levels moved by 0.3% of the gap on average, the relaxation energies by 1.5% of their mean and the barriers by 5% of theirs. In narrower gaps those were 1.3%, 7% and 27%, the last mostly in a few cases. Cross-sections typically moved under twofold, but at worst by over 10⁵ (in Ge). By the later, fuller set of those repeats, about one in nine distances between the minima, and one in seven Huang–Rhys factors, moved by 10% or more. Searching 26 crossings in all coordinates changed their barriers by about 20% of their mean, and lowered 5 by over 0.1 eV. In a small cell, VASP's HSE06 repeated 172 sums of the two relaxation energies to 0.3% of their mean in the wider gaps, and to 0.5% in the narrower. In one more it ended in another electronic state, and was 55% higher. A barrier that rests on an extended curve is rough. Searching 47 defects again, with three times the random moves, found a state that was over 0.1 eV lower at 5 of their 154 stable charges (3%), all in oxides.", "definitions": "Q is the mass-weighted distance along the straight line from the higher charge's minimum (x = 0) to the lower's (x = 1). A charge's relaxation energy is its energy at the other's structure above its own minimum. Its phonon energy is from the cell's curvature along Q about that minimum, and its Huang–Rhys factor counts the phonons in its relaxation. A barrier on the curves is the least classical energy at which the two states meet, with the carrier at its band's edge. Tunnelling or a crossing off the line can make a real activation energy far lower, and a repulsive centre's field adds to it. Marcus's is (released − λ)²/4λ, for the mean relaxation energy λ, where the two are within twofold. A capture is inverted if it releases more than the final charge's relaxation energy. Light's energies are vertical ones, between the level and that band's edge. They're given where they lie in the gap and both charges keep the carrier on the defect, and don't show that it glows. A width is at half height, for a Gaussian. It takes one vibration along the line for all those in the cell, and so is narrower than they would give wherever soft and stiff ones both take part. A cross-section is for direct capture by many phonons alone, into one final structure, and is the coefficient over √(3kT/m), with the density-of-states mass. It leaves out capture through excited or hydrogen-like states, other vibrations, Auger capture and light, so a real one can be far larger. The carrier is taken to be in its band, though many oxides trap holes by themselves. A host's atom between the sites, with an empty site beside it, has sometimes just swung aside by about 1 Å, with its bonds whole. A small v is a vacancy.", "notes_with_values_in_HSE06_unless_they_name_another_method": ["In this host HSE06 traps a hole with no defect, about 0.35 eV from its band's edge. So a defect binds one only by as much as its level is deeper than that.", "Some of these results are doubtful; see the notes after them."], "band_gap_eV": {"HSE06": 5.62, "DD-r²SCAN": 6.33, "HISS": 6.49, "r²SCAN": 4.47}, "level_above_valence_band_eV": {"HSE06": 5.09, "DD-r²SCAN": 5.62, "HISS": 6.02, "r²SCAN": 4.21}, "distance_between_the_minima_u½Å": {"HSE06": 3.61, "DD-r²SCAN": 3.58, "HISS": 3.6, "r²SCAN": 3.51}, "longest_move_of_an_atom_Å": {"HSE06": 0.25, "DD-r²SCAN": 0.24, "HISS": 0.25, "r²SCAN": 0.24}, "part_of_each_relaxation_energy_from_ions_beyond_the_cell_eV": 0.29, "states": [{"charge": -4, "net_spin_μB": 1, "structure_in_HSE06": "One Rh lies between the sites, with 3 O at 2.03 to 2.32 Å, 1 Zr at 2.71 Å and 1 Hf at 2.76 Å. A 7-fold site of Hf is empty, 1.18 Å from the Rh. Of the host's other atoms, these have drawn together: Zr–O from 3.23 to 2.32 Å.", "relaxation_energy_eV": {"HSE06": 1.14, "DD-r²SCAN": 1.17, "HISS": 1.2, "r²SCAN": 1.08}, "phonon_energy_meV": {"HSE06": 23, "DD-r²SCAN": 24, "HISS": 24, "r²SCAN": 23}, "Huang_Rhys_factor": {"HSE06": 40.0, "DD-r²SCAN": 41.0, "HISS": 41.0, "r²SCAN": 38.0}}, {"charge": -5, "net_spin_μB": 0, "structure_in_HSE06": "One Rh lies between the sites, with 3 O at 1.99 to 2.39 Å, 1 Hf at 2.61 Å and 1 Zr at 2.67 Å. A 7-fold site of Hf is empty, 1.36 Å from the Rh. Of the host's other atoms, these have drawn together: Zr–O from 3.23 to 2.27 Å.", "relaxation_energy_eV": {"HSE06": 1.12, "DD-r²SCAN": 1.15, "HISS": 1.19, "r²SCAN": 0.98}, "phonon_energy_meV": {"HSE06": 25, "DD-r²SCAN": 25, "HISS": 26, "r²SCAN": 24}, "Huang_Rhys_factor": {"HSE06": 37.0, "DD-r²SCAN": 38.0, "HISS": 39.0, "r²SCAN": 32.0}}], "electron_capture": {"reaction": "Rh_Hf(-4) + e⁻ → Rh_Hf(-5)", "centre": "repulsive", "energy_released_eV": {"HSE06": 0.53, "DD-r²SCAN": 0.71, "HISS": 0.47, "r²SCAN": 0.25}, "barrier_on_the_curves_eV": {"HSE06": 0.09, "DD-r²SCAN": 0.05}, "Marcus's_barrier_eV": {"HSE06": 0.08, "DD-r²SCAN": 0.04, "HISS": 0.11, "r²SCAN": 0.15}, "absorbed_light_that_frees_the_carrier_eV": {"HSE06": 1.67, "DD-r²SCAN": 1.89, "HISS": 1.68, "r²SCAN": 1.33}, "doubts_on_the_cross_section": "A point charge overstates the repulsion of so heavy or weakly screened a carrier.", "direct_multiphonon_cross_section_at_300_K_cm²": {"HSE06": 4.6e-23, "DD-r²SCAN": 2.1e-22, "HISS": 1.5e-23, "r²SCAN": 3e-24}, "its_range_among_the_hybrids_in_decades": 1.1, "in_HSE06": {"coupling_eV_per_u½Å": 0.007, "coupling_taken_at": "Rh_Hf(-5)", "Sommerfeld_factor_at_300_K": 7.9e-07, "coefficient_at_300_K_cm³_per_s": 4e-16, "cross_section_cm²": {"150 K": "under 1e-24", "450 K": 6.2e-22}, "its_activation_energy_near_300_K_eV": 0.18}}, "hole_capture": {"reaction": "Rh_Hf(-5) + h⁺ → Rh_Hf(-4)", "centre": "attractive", "energy_released_eV": {"HSE06": 5.09, "DD-r²SCAN": 5.62, "HISS": 6.02, "r²SCAN": 4.21}, "barrier_rests_on_an_extended_curve_in": "HSE06, DD-r²SCAN, HISS and r²SCAN", "barrier_on_the_curves_eV": {"HSE06": "over 2.5", "DD-r²SCAN": "over 2.5", "HISS": "over 2.5", "r²SCAN": "over 2.5"}, "Marcus's_barrier_eV": {"HSE06": "over 2.5", "DD-r²SCAN": "over 2.5", "HISS": "over 2.5", "r²SCAN": 2.46}, "emitted_light_eV": {"HSE06": 3.95, "DD-r²SCAN": 4.44, "HISS": 4.82, "r²SCAN": 3.14}, "its_width_at_0_K_eV": {"HSE06": 0.48, "DD-r²SCAN": 0.49, "HISS": 0.5, "r²SCAN": 0.48}, "doubts_on_the_cross_section": "In HSE06 the capture releases over three times its relaxation energy, where one vibration gives far too little, and other routes usually take over. The coupling along the line is very weak, as it is where symmetry forbids it, so other vibrations, or a band just past the edge, may carry the capture. An attractive centre often captures much faster through its hydrogen-like states.", "direct_multiphonon_cross_section_at_300_K_cm²": {"HSE06": "under 1e-24", "DD-r²SCAN": "under 1e-24", "HISS": "under 1e-24", "r²SCAN": "under 1e-24"}, "in_HSE06": {"coupling_eV_per_u½Å": 0.0002, "coupling_taken_at": "Rh_Hf(-5)", "Sommerfeld_factor_at_300_K": 45.0}}, "agreement_between_methods": {"the_level_lies": {"in the gap's upper half": "HSE06, DD-r²SCAN, HISS and r²SCAN"}, "the_lower_barrier_on_the_curves_is": {"the electron's": "HSE06, DD-r²SCAN, HISS and r²SCAN"}, "the_electron's_capture_is": {"not inverted": "HSE06, DD-r²SCAN, HISS and r²SCAN"}, "the_hole's_capture_is": {"inverted": "HSE06, DD-r²SCAN, HISS and r²SCAN"}, "range_of_λ_among_the_hybrids_as_percent_of_its_mean": 5}, "atoms_in_HSE06": {"orbital_that_takes_the_carrier": "By Löwdin's projections at x = 0.5 and one k-point, which can make like atoms differ, it has 68% on Rh1 (mostly d), 7% on Hf1 (mostly d) and 6% on O3 (mostly p), and 1% on the half of the atoms that is furthest from the defect.", "bonds_and_near_distances_that_change_most_Å_from_-4_to_-5": ["O8–Hf3 3.226 → 3.003", "O2–Hf2 2.906 → 3.087", "O10–Hf1 2.487 → 2.644", "Hf1–Rh1 2.758 → 2.609", "O3–Rh1 2.318 → 2.386", "O9–Zr1 2.344 → 2.411"], "columns": "atom | place at x = 0, in Å from the defect's middle | move to x = 1, in Å | moments at x = 0 and 1, in μB | Bader charges likewise", "nearest_atoms": ["Rh1 | -0.10 0.55 0.19 | 0.06 0.22 -0.10 | 0.81 0.00 | 0.22 -0.17", "O1 | -1.20 0.90 -1.48 | -0.03 -0.02 -0.03 | 0.00 0.00 | -1.29 -1.28", "O2 | 0.58 0.36 2.14 | 0.05 0.08 -0.14 | 0.01 0.00 | -1.28 -1.27", "O3 | 1.85 0.57 -1.08 | 0.17 -0.11 -0.01 | 0.06 0.00 | -1.32 -1.31", "O4 | -1.46 -1.57 1.13 | -0.02 0.01 0.01 | 0.01 0.00 | -1.33 -1.33", "O5 | 1.40 -2.00 1.15 | -0.01 -0.01 -0.01 | 0.00 0.00 | -1.34 -1.34", "O6 | 1.31 -2.08 -1.57 | 0.02 -0.03 -0.02 | 0.00 0.00 | -1.35 -1.35", "O7 | -1.67 -1.77 -1.58 | -0.01 -0.01 0.00 | 0.00 0.00 | -1.32 -1.32", "O8 | -2.14 1.22 1.84 | -0.10 0.08 0.17 | 0.04 0.00 | -1.36 -1.37", "Zr1 | -0.26 2.15 2.37 | -0.04 0.00 -0.01 | 0.00 0.00 | 2.59 2.54", "Hf1 | -2.38 2.06 -0.12 | 0.06 -0.04 0.07 | 0.02 0.00 | 2.64 2.53", "O9 | 1.38 3.23 1.09 | 0.02 0.05 -0.01 | 0.00 0.00 | -1.40 -1.39", "Hf2 | 0.11 -0.52 4.87 | 0.00 -0.01 0.02 | 0.00 0.00 | 2.76 2.76", "O10 | -4.14 3.16 -1.49 | -0.04 0.03 -0.03 | 0.00 0.00 | -1.39 -1.38", "Hf3 | -2.55 2.16 4.90 | 0.00 -0.01 -0.02 | 0.00 0.00 | 2.76 2.76"]}, "curves_in_HSE06": {"columns": "x | Q in u½Å | the cell's energy in eV above its own minimum, of Rh_Hf(-4) | of Rh_Hf(-5). Brackets mark a point that the curve leaves out, as one charge's electrons are changing their state there or before it, and a dash one that wasn't obtained.", "points": ["-1.77 | -6.40 | 2.603 | –", "-1.30 | -4.69 | 1.400 | (3.085)", "-0.84 | -3.04 | 0.596 | (2.289)", "-0.40 | -1.45 | 0.137 | 1.508", "0.00 | 0.00 | 0.000 | 0.834", "0.25 | 0.90 | 0.053 | 0.490", "0.50 | 1.80 | 0.215 | 0.226", "0.75 | 2.70 | 0.484 | 0.058", "1.00 | 3.61 | 0.859 | 0.000", "1.39 | 5.01 | 1.630 | 0.152", "1.77 | 6.39 | (2.577) | 0.610", "2.16 | 7.78 | (3.760) | 1.405", "2.56 | 9.25 | – | 2.599"]}, "host_crystal": {"primitive_cell_Å": ["0.0000 5.0511 0.0000", "-0.0077 0.0000 5.0781", "5.2654 0.0000 -0.0080"], "supercell_matrix": [[-2, 1, -1], [1, -2, -1], [-1, -2, 1]], "nearest_image_Å": 12.5, "means_over_directions_in_r²SCAN": {"optical_permittivity": 4.88, "static_permittivity": 23.6, "mean_longitudinal_optical_phonon_meV": 83}, "masses_of_one_band_and_valley_in_HSE06": {"electron": {"density_of_states": 1.8, "harmonic_mean": 1.8}, "hole": {"density_of_states": 2.5, "harmonic_mean": 1.7}}}, "notes_on_the_results": {"notes_with_values_in_HSE06_unless_they_name_another_method": ["In Rh_Hf(-4), Rh has left its site.", "Rh_Hf(-4) is never the lowest charge (a negative U), by at least 0.14 eV: -3 and -5 are equal at 4.93 eV from the valence band's edge.", "This Rh_Hf(-5) lies 0.30 eV above the lowest that was found at that charge, and so is metastable. The level between the two charges' lowest states is at 4.79 eV from the valence band's edge.", "In Rh_Hf(-5), Rh has left its site."]}, "run_times": ["HSE06 relaxation and search for lower electronic states in our DFT code, 4 runs (144 atoms): 32 to 41 s each on one H100.", "HSE06 in our DFT code: both charges' relaxations, the points of both curves, and the searches for lower electronic states (144 atoms): 246 s on one H100.", "HSE06 relaxation of the perfect supercell, and band edges in the primitive cell, in our DFT code (144 atoms): 24 s on one H200.", "HSE06 electron–phonon couplings with the band edges in our DFT code (144 atoms): 66 s on one H100.", "DD-r²SCAN in our DFT code: both charges' relaxations, the points of both curves, and the searches for lower electronic states (144 atoms): 324 s on one H100.", "DD-r²SCAN relaxation of the perfect supercell, and band edges in the primitive cell, in our DFT code (144 atoms): 24 s on one H200.", "HISS in our DFT code: both charges' relaxations, the points of both curves, and the searches for lower electronic states (144 atoms): 371 s on one H100.", "HISS relaxation of the perfect supercell, and band edges in the primitive cell, in our DFT code (144 atoms): 34 s on one H200.", "r²SCAN in our DFT code: both charges' relaxations, the points of both curves, and the searches for lower electronic states (144 atoms): 1,193 s on 32 vCPUs (AMD EPYC 9755).", "r²SCAN relaxation of the perfect supercell, and band edges in the primitive cell, in our DFT code (144 atoms): 17 s on 32 vCPUs (AMD EPYC)."]}